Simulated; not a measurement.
{"formula": "LiCaAlF6", "space_group": "P-31c", "property": "relaxed structure and ground state", "method": {"name": "r²SCANh", "program": "dft", "in_general": "The crystal is relaxed with density functional theory in a plane-wave PAW code, using r²SCANh, a hybrid of r²SCAN with a tenth of exact exchange, with spin. DFT starts from a learned potential's guess (PET-MAD or PET-OMat) where that lies near the starting structure, and from the starting structure too where the guess goes far. A few collinear magnetic orders are tried wherever a moment survives, and the relaxation keeps the starting symmetry unless such an order lowers it. All this is at 0 K, for perfectly ordered crystals, without zero-point energy, spin–orbit coupling, a Hubbard U or long-range dispersion forces. Here r²SCAN relaxes each crystal first and searches its magnetic orders. r²SCANh then relaxes it again on a coarser k-mesh, and its energy is corrected to the usual mesh by the change that r²SCAN shows between the two. That leaves an error of about 2 meV per atom in an insulator, and up to 20 in a metal. Where both functionals give a crystal no moments and a gap of over 0.15 eV, and r²SCAN shows that the coarser mesh displaces its structure, that is corrected in the same way."}, "values": {"volume_Å3_per_atom": 11.5, "density_g_per_cm3": 3.02, "formation_energy_eV_per_atom": -3.91, "band_gap_eV": 9.92, "least_direct_gap_eV": 9.96, "magnetic_order": "none"}, "structure": {"cell": {"a": 4.977, "c": 9.649}, "sites": [["Li", "2c", "1/3", "2/3", 0.25], ["Ca", "2b", 0, 0, 0], ["Al", "2d", "2/3", "1/3", 0.25], ["F", "12i", 0.0288, 0.3757, 0.6436]], "relaxed_in": "r²SCANh", "starting_structure": "a measured one from the Crystallography Open Database", "before_relaxation": {"space_group": "P-31c", "cell": {"a": 5.007, "c": 9.642}, "sites": [["Li", "2c", "1/3", "2/3", 0.25], ["Ca", "2b", 0, 0, 0], ["Al", "2d", "2/3", "1/3", 0.25], ["F", "12i", 0.0311, 0.3769, 0.6434]]}}, "measured": ["Measured at an unlisted temperature: a = 5.007 Å and c = 9.642 Å (Crystallography Reports 38, 446, 1993; COD 9012618). The relaxed volume is 1.1% smaller. In the measured cell, the relaxed fractional coordinates put every atom within 0.01 Å of its measured place."], "notes_on_the_results": {"notes": ["Relaxed LiCaAlF₆: space group P-31c, 18 atoms in the primitive cell, 11.50 Å³ per atom, 3.02 g/cm³", "Neighbours: Li has 6 F at 1.99 Å [LiF₆ octahedron, angles 77 to 96°]. Ca has 6 F at 2.27 Å [CaF₆ octahedron, angles 87 to 93°]. Al has 6 F at 1.80 Å [AlF₆ octahedron]. F has 1 Al at 1.80 Å, 1 Li at 1.99 Å and 1 Ca at 2.27 Å. The shortest Li–Al distance is 2.87 Å, Li–Ca 3.75 Å and Ca–Al 3.75 Å.", "Formation energy: −3.910 eV per atom, from bcc Li (space group Im-3m), fcc Ca (space group Fm-3m), fcc Al (space group Fm-3m) and F₂ molecules.", "Magnetism: no moments.", "r²SCAN had relaxed the crystal to 11.55 Å³ per atom.", "Band gap (r²SCANh): 9.92 eV, indirect, from a point near k = (0.24, 0.19, 0.04) to Γ. The least direct gap is 9.96 eV, at Γ. On this structure r²SCAN's gap is 8.85 eV, and its least direct gap is 8.88 eV. Here k is in the reciprocal axes of the conventional cell."]}, "run_times": {"this_calculation": ["r²SCAN single point, 4 runs (18 atoms): from 6 s (32 k-points) to 15 s (256 k-points) on 4 vCPUs (Intel Xeon), summing to 47 s.", "r²SCAN relaxation (18 atoms, 48 k-points, 5 steps): 11 s on 4 vCPUs (Intel Xeon).", "r²SCANh relaxation (18 atoms, 32 k-points, 4 steps): 18 s on 16 vCPUs (AMD EPYC).", "r²SCAN single point with band energies, 2 runs (18 atoms, 48 k-points): 12 s (bands at 22 k-points) and 20 s (bands at 55 k-points) on 4 vCPUs (Intel Xeon).", "r²SCANh single point with band energies (18 atoms, 32 k-points, bands at 2 k-points): 13 s on 16 vCPUs (AMD EPYC).", "Together these used 14 vCPU-minutes."]}}